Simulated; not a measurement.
{"material": "Si₀.₅₃₁₂₅Ge₀.₄₆₈₇₅/Si₀.₁₅₆₂₅Ge₀.₈₄₃₇₅ on Ge(001)", "family": "junctions of silicon, germanium and tin", "design": {"substrate": "Ge", "face": "001", "first": "Si0.53125Ge0.46875", "second": "Si0.15625Ge0.84375"}, "junction": "Si₀.₅₃₁₂₅Ge₀.₄₆₈₇₅/Si₀.₁₅₆₂₅Ge₀.₈₄₃₇₅ on Ge(001)", "substrate": "Ge", "face": "001", "method": "VASP. Each layer is strained to the substrate's lattice and relaxed in r²SCAN+rVV10. Its band edges are HSE06's, plus the shift that spin–orbit coupling gives the valence edge in r²SCAN. A superlattice of the two, relaxed in r²SCAN, lines them up. An alloy's conduction edge is the centre of its lowest unfolded valley. Its valence edge comes from the centre of its cell's three top levels, split again by the standard three-band formula, with its parents' calculated splitting under this strain and the cell's own strength of spin–orbit coupling.", "check_against_measurements": {"summary": "Against 19 measured junctions on (001), the barrier for holes missed by 0.10 eV on average, which passed narrowly. Most were measured by only one laboratory each, 17 have pure silicon as one side, and only three differ in tin, by up to 10%. The four barriers for electrons all join silicon to alloys with at most 35% germanium, so those in germanium-rich or tin alloys are unchecked, as are junctions of germanium with its tin alloys, the (110) face and the gaps.", "properties": {"barrier for holes": {"bar": "met", "least_change_taken_as_resolved": "0.2 eV"}, "barrier for electrons": {"bar": "missed, with only four measured junctions against the six needed, though those were 0.05 eV off on average", "least_change_taken_as_resolved": "0.2 eV"}}}, "limits": "The atoms are at rest and the interfaces abrupt. Each layer is taken as coherent and uniform, whether or not it could be grown so. This method's gaps are mostly too small, by up to about 0.3 eV in cubic III–V compounds, 0.5 in cubic II–VI ones and 0.9 in ZnO, so it can close a narrow gap that is really open. Against the centre of the top levels in cells of 256 atoms, in r²SCAN without spin–orbit coupling, an alloy's valence edge was mostly within 0.04 eV, but up to 0.12 too low in alloys of very unlike anions, whose highest, partly localised level lay up to 0.18 above it. The small cell also mixes the valleys, so the conduction edge can lie 0.3 eV above the cell's lowest level, and is then uncertain by about 0.1.", "definition": "A barrier is the step in energy that a carrier meets in passing from the first layer into the second, as the mean of the superlattice's two interfaces. For electrons it is the second layer's conduction edge less the first's, and for holes the first layer's valence edge less the second's.", "barriers_eV": {"HSE06": {"electrons": 0.402, "holes": -0.159}, "HSE06 with spin–orbit coupling": {"electrons": 0.402, "holes": -0.204}}, "alignment_as_calculated": "of type II, with electrons in the first layer and holes in the second, whose edges lie 0.44 eV apart", "first_layer": {"material": "Si0.53125Ge0.46875", "cell": "one special quasirandom structure of 32 atoms", "unstrained_a_by_Vegards_law_A": 5.534, "mean_strain_in_plane_percent": 2.1, "strain_along_growth_axis_percent": -1.84, "mean_tensile_stress_in_plane_GPa": 3.5, "mean_bond_lengths_A": {"Ge–Ge": 2.459, "Si–Ge": 2.418, "Si–Si": 2.379}, "band_gap_eV": {"HSE06": 0.663, "HSE06 with spin–orbit coupling": 0.646}, "HSE06_valleys_above_conduction_edge_eV": {"Δ": [0.39, 0.39, 0.0], "X": [0.5, 0.5, 0.16], "L": [0.54, 0.56, 0.55, 0.54], "Γ": [1.48]}, "splitting_of_top_two_valence_bands_from_its_parents_under_this_strain_eV": 0.233, "small_cells_own_highest_level_above_the_valence_edge_eV": -0.004, "structure_before_relaxing": {"cell_A": [[7.99, 0.0, 0.0], [0.0, 7.99, 0.0], [0.0, 0.0, 10.854]], "symbols": ["Ge", "Si", "Si", "Ge", "Ge", "Si", "Ge", "Si", "Ge", "Si", "Si", "Si", "Si", "Si", "Ge", "Ge", "Si", "Ge", "Si", "Si", "Si", "Ge", "Ge", "Ge", "Si", "Ge", "Si", "Ge", "Si", "Ge", "Ge", "Si"], "positions_A": [[0.0, 0.0, 0.678], [1.998, 0.0, 2.035], [1.998, 1.998, 3.392], [0.0, 1.998, 4.749], [0.0, 0.0, 6.106], [1.998, 0.0, 7.462], [1.998, 1.998, 8.819], [0.0, 1.998, 10.176], [0.0, 3.995, 0.678], [1.998, 3.995, 2.035], [1.998, 5.993, 3.392], [0.0, 5.993, 4.749], [0.0, 3.995, 6.106], [1.998, 3.995, 7.462], [1.998, 5.993, 8.819], [0.0, 5.993, 10.176], [3.995, 0.0, 0.678], [5.993, 0.0, 2.035], [5.993, 1.998, 3.392], [3.995, 1.998, 4.749], [3.995, 0.0, 6.106], [5.993, 0.0, 7.462], [5.993, 1.998, 8.819], [3.995, 1.998, 10.176], [3.995, 3.995, 0.678], [5.993, 3.995, 2.035], [5.993, 5.993, 3.392], [3.995, 5.993, 4.749], [3.995, 3.995, 6.106], [5.993, 3.995, 7.462], [5.993, 5.993, 8.819], [3.995, 5.993, 10.176]]}, "structure_after_relaxing": {"cell_A": [[7.99, 0.0, 0.0], [0.0, 7.99, 0.0], [0.0, 0.0, 10.865]], "symbols": ["Ge", "Si", "Si", "Ge", "Ge", "Si", "Ge", "Si", "Ge", "Si", "Si", "Si", "Si", "Si", "Ge", "Ge", "Si", "Ge", "Si", "Si", "Si", "Ge", "Ge", "Ge", "Si", "Ge", "Si", "Ge", "Si", "Ge", "Ge", "Si"], "positions_A": [[0.031, 0.031, 0.701], [2.024, -0.001, 2.068], [2.04, 2.001, 3.373], [0.016, 2.024, 4.719], [0.031, -0.03, 6.088], [2.027, 0.001, 7.443], [1.978, 2.002, 8.792], [0.016, 1.998, 10.184], [0.031, 3.964, 0.7], [2.028, 3.995, 2.062], [1.982, 5.988, 3.374], [0.015, 5.966, 4.72], [0.031, 4.024, 6.087], [2.002, 3.996, 7.421], [2.041, 5.989, 8.792], [0.017, 5.993, 10.184], [3.965, -0.029, 0.703], [5.965, -0.001, 2.071], [5.953, 2.001, 3.427], [3.98, 1.998, 4.754], [3.965, 0.029, 6.091], [5.962, 0.001, 7.445], [6.01, 2.003, 8.852], [3.976, 2.001, 10.236], [3.964, 4.025, 0.702], [5.961, 3.995, 2.064], [6.01, 5.988, 3.428], [3.98, 5.992, 4.755], [3.965, 3.967, 6.09], [5.989, 3.995, 7.421], [5.95, 5.988, 8.852], [3.977, 5.989, 10.233]]}}, "second_layer": {"material": "Si0.15625Ge0.84375", "cell": "one special quasirandom structure of 32 atoms", "unstrained_a_by_Vegards_law_A": 5.616, "mean_strain_in_plane_percent": 0.61, "strain_along_growth_axis_percent": -0.6, "mean_tensile_stress_in_plane_GPa": 1.0, "mean_bond_lengths_A": {"Ge–Ge": 2.449, "Si–Ge": 2.409, "Si–Si": 2.371}, "band_gap_eV": {"HSE06": 0.906, "HSE06 with spin–orbit coupling": 0.844}, "HSE06_valleys_above_conduction_edge_eV": {"L": [0.0, 0.01, 0.0, 0.01], "Δ": [0.13, 0.13, 0.0], "X": [0.24, 0.26, 0.14], "Γ": [0.35]}, "splitting_of_top_two_valence_bands_from_its_parents_under_this_strain_eV": 0.058, "small_cells_own_highest_level_above_the_valence_edge_eV": 0.003, "structure_before_relaxing": {"cell_A": [[7.99, 0.0, 0.0], [0.0, 7.99, 0.0], [0.0, 0.0, 11.168]], "symbols": ["Si", "Ge", "Ge", "Ge", "Si", "Ge", "Ge", "Ge", "Ge", "Ge", "Ge", "Ge", "Si", "Ge", "Ge", "Ge", "Ge", "Ge", "Si", "Si", "Ge", "Ge", "Ge", "Ge", "Ge", "Ge", "Ge", "Ge", "Ge", "Ge", "Ge", "Ge"], "positions_A": [[0.0, 0.0, 0.698], [1.998, 0.0, 2.094], [1.998, 1.998, 3.49], [0.0, 1.998, 4.886], [0.0, 0.0, 6.282], [1.998, 0.0, 7.678], [1.998, 1.998, 9.074], [0.0, 1.998, 10.47], [0.0, 3.995, 0.698], [1.998, 3.995, 2.094], [1.998, 5.993, 3.49], [0.0, 5.993, 4.886], [0.0, 3.995, 6.282], [1.998, 3.995, 7.678], [1.998, 5.993, 9.074], [0.0, 5.993, 10.47], [3.995, 0.0, 0.698], [5.993, 0.0, 2.094], [5.993, 1.998, 3.49], [3.995, 1.998, 4.886], [3.995, 0.0, 6.282], [5.993, 0.0, 7.678], [5.993, 1.998, 9.074], [3.995, 1.998, 10.47], [3.995, 3.995, 0.698], [5.993, 3.995, 2.094], [5.993, 5.993, 3.49], [3.995, 5.993, 4.886], [3.995, 3.995, 6.282], [5.993, 3.995, 7.678], [5.993, 5.993, 9.074], [3.995, 5.993, 10.47]]}, "structure_after_relaxing": {"cell_A": [[7.99, 0.0, 0.0], [0.0, 7.99, 0.0], [0.0, 0.0, 11.165]], "symbols": ["Si", "Ge", "Ge", "Ge", "Si", "Ge", "Ge", "Ge", "Ge", "Ge", "Ge", "Ge", "Si", "Ge", "Ge", "Ge", "Ge", "Ge", "Si", "Si", "Ge", "Ge", "Ge", "Ge", "Ge", "Ge", "Ge", "Ge", "Ge", "Ge", "Ge", "Ge"], "positions_A": [[-0.005, 0.009, 0.712], [1.97, 0.006, 2.082], [2.013, 1.993, 3.518], [-0.028, 1.998, 4.908], [-0.004, 0.005, 6.274], [1.973, 0.009, 7.64], [1.983, 1.993, 9.065], [-0.0, 1.969, 10.492], [-0.005, 3.986, 0.712], [1.997, 3.99, 2.106], [1.984, 5.998, 3.495], [-0.001, 5.993, 4.932], [-0.004, 3.99, 6.275], [1.969, 3.986, 7.647], [1.987, 5.997, 9.059], [-0.005, 6.021, 10.498], [4.0, 0.004, 0.703], [6.02, 0.032, 2.107], [5.979, 1.993, 3.517], [4.022, 1.993, 4.856], [4.001, 0.032, 6.251], [6.018, 0.004, 7.647], [6.007, 1.993, 9.065], [3.995, 1.997, 10.453], [3.999, 3.991, 0.703], [5.992, 3.963, 2.129], [6.006, 5.997, 3.495], [3.996, 5.997, 4.877], [4.0, 3.963, 6.251], [6.022, 3.991, 7.654], [6.003, 5.997, 9.059], [3.999, 5.993, 10.459]]}}, "superlattice_before_relaxing": {"cell_A": [[7.99, 0.0, 0.0], [0.0, 7.99, 0.0], [0.0, 0.0, 33.044]], "symbols": ["Ge", "Si", "Si", "Ge", "Ge", "Si", "Ge", "Si", "Ge", "Si", "Si", "Si", "Si", "Si", "Ge", "Ge", "Si", "Ge", "Si", "Si", "Si", "Ge", "Ge", "Ge", "Si", "Ge", "Si", "Ge", "Si", "Ge", "Ge", "Si", "Ge", "Si", "Si", "Ge", "Ge", "Si", "Si", "Si", "Si", "Ge", "Si", "Si", "Si", "Ge", "Si", "Ge", "Si", "Ge", "Ge", "Ge", "Si", "Ge", "Ge", "Ge", "Ge", "Ge", "Ge", "Ge", "Si", "Ge", "Ge", "Ge", "Ge", "Ge", "Si", "Si", "Ge", "Ge", "Ge", "Ge", "Ge", "Ge", "Ge", "Ge", "Ge", "Ge", "Ge", "Ge", "Si", "Ge", "Ge", "Ge", "Ge", "Ge", "Ge", "Ge", "Ge", "Ge", "Si", "Si", "Ge", "Ge", "Ge", "Ge"], "positions_A": [[0.031, 0.031, 0.701], [2.024, 7.989, 2.068], [2.04, 2.001, 3.373], [0.016, 2.024, 4.719], [0.031, 7.96, 6.088], [2.027, 0.001, 7.443], [1.978, 2.002, 8.792], [0.016, 1.998, 10.184], [0.031, 3.964, 0.7], [2.028, 3.995, 2.062], [1.982, 5.988, 3.374], [0.015, 5.966, 4.72], [0.031, 4.024, 6.087], [2.002, 3.996, 7.421], [2.041, 5.989, 8.792], [0.017, 5.993, 10.184], [3.965, 7.961, 0.703], [5.965, 7.989, 2.071], [5.953, 2.001, 3.427], [3.98, 1.998, 4.754], [3.965, 0.029, 6.091], [5.962, 0.001, 7.445], [6.01, 2.003, 8.852], [3.976, 2.001, 10.236], [3.964, 4.025, 0.702], [5.961, 3.995, 2.064], [6.01, 5.988, 3.428], [3.98, 5.992, 4.755], [3.965, 3.967, 6.09], [5.989, 3.995, 7.421], [5.95, 5.988, 8.852], [3.977, 5.989, 10.233], [0.031, 0.031, 11.566], [2.024, 7.989, 12.932], [2.04, 2.001, 14.238], [0.016, 2.024, 15.583], [0.031, 3.964, 11.565], [2.028, 3.995, 12.926], [1.982, 5.988, 14.238], [0.015, 5.966, 15.584], [3.965, 7.961, 11.567], [5.965, 7.989, 12.936], [5.953, 2.001, 14.292], [3.98, 1.998, 15.619], [3.964, 4.025, 11.566], [5.961, 3.995, 12.929], [6.01, 5.988, 14.292], [3.98, 5.992, 15.619], [7.985, 0.009, 17.008], [1.97, 0.006, 18.379], [2.013, 1.993, 19.815], [7.963, 1.998, 21.205], [7.986, 0.005, 22.571], [1.973, 0.009, 23.937], [1.983, 1.993, 25.362], [7.99, 1.969, 26.788], [7.985, 3.986, 17.008], [1.997, 3.99, 18.403], [1.984, 5.998, 19.791], [7.989, 5.993, 21.229], [7.986, 3.99, 22.571], [1.969, 3.986, 23.944], [1.987, 5.997, 25.355], [7.986, 6.021, 26.795], [4.0, 0.004, 17.0], [6.02, 0.032, 18.403], [5.979, 1.993, 19.814], [4.022, 1.993, 21.153], [4.001, 0.032, 22.548], [6.018, 0.004, 23.944], [6.007, 1.993, 25.362], [3.995, 1.997, 26.749], [3.999, 3.991, 17.0], [5.992, 3.963, 18.426], [6.006, 5.997, 19.792], [3.996, 5.997, 21.174], [4.0, 3.963, 22.548], [6.022, 3.991, 23.95], [6.003, 5.997, 25.356], [3.999, 5.993, 26.755], [7.985, 0.009, 28.173], [1.97, 0.006, 29.544], [2.013, 1.993, 30.979], [7.963, 1.998, 32.37], [7.985, 3.986, 28.173], [1.997, 3.99, 29.568], [1.984, 5.998, 30.956], [7.989, 5.993, 32.393], [4.0, 0.004, 28.165], [6.02, 0.032, 29.568], [5.979, 1.993, 30.979], [4.022, 1.993, 32.318], [3.999, 3.991, 28.164], [5.992, 3.963, 29.591], [6.006, 5.997, 30.957], [3.996, 5.997, 32.339]]}, "superlattice_after_relaxing": {"cell_A": [[7.99, 0.0, 0.0], [0.0, 7.99, 0.0], [0.0, 0.0, 33.044]], "symbols": ["Ge", "Si", "Si", "Ge", "Ge", "Si", "Ge", "Si", "Ge", "Si", "Si", "Si", "Si", "Si", "Ge", "Ge", "Si", "Ge", "Si", "Si", "Si", "Ge", "Ge", "Ge", "Si", "Ge", "Si", "Ge", "Si", "Ge", "Ge", "Si", "Ge", "Si", "Si", "Ge", "Ge", "Si", "Si", "Si", "Si", "Ge", "Si", "Si", "Si", "Ge", "Si", "Ge", "Si", "Ge", "Ge", "Ge", "Si", "Ge", "Ge", "Ge", "Ge", "Ge", "Ge", "Ge", "Si", "Ge", "Ge", "Ge", "Ge", "Ge", "Si", "Si", "Ge", "Ge", "Ge", "Ge", "Ge", "Ge", "Ge", "Ge", "Ge", "Ge", "Ge", "Ge", "Si", "Ge", "Ge", "Ge", "Ge", "Ge", "Ge", "Ge", "Ge", "Ge", "Si", "Si", "Ge", "Ge", "Ge", "Ge"], "positions_A": [[0.021, 0.013, 0.718], [2.03, 8.001, 2.059], [2.038, 2.003, 3.376], [0.018, 2.026, 4.726], [0.033, 7.955, 6.084], [2.027, 0.0, 7.444], [1.977, 2.005, 8.793], [0.018, 2.0, 10.188], [0.021, 3.98, 0.715], [2.039, 3.983, 2.044], [1.996, 5.986, 3.353], [0.02, 5.965, 4.701], [0.032, 4.03, 6.083], [2.001, 3.998, 7.42], [2.042, 5.988, 8.794], [0.018, 5.993, 10.185], [3.977, 8.017, 0.697], [5.961, 7.995, 2.086], [5.957, 2.003, 3.441], [3.979, 1.999, 4.757], [3.963, 0.03, 6.092], [5.962, 0.0, 7.446], [6.011, 2.005, 8.855], [3.974, 2.007, 10.243], [3.976, 3.968, 0.671], [5.951, 3.989, 2.07], [5.997, 5.986, 3.428], [3.977, 5.992, 4.759], [3.964, 3.967, 6.092], [5.99, 3.998, 7.422], [5.948, 5.988, 8.856], [3.975, 5.985, 10.24], [0.035, 0.031, 11.566], [2.025, 7.987, 12.938], [2.036, 1.992, 14.25], [0.007, 1.967, 15.59], [0.035, 3.966, 11.569], [2.017, 4.0, 12.953], [1.971, 6.0, 14.268], [0.001, 6.022, 15.626], [3.96, 7.96, 11.567], [5.963, 7.989, 12.924], [5.956, 1.992, 14.284], [3.99, 1.996, 15.605], [3.96, 4.028, 11.59], [5.971, 3.998, 12.939], [6.021, 6.0, 14.292], [3.996, 5.995, 15.607], [7.989, -0.011, 16.977], [1.965, 0.007, 18.368], [2.005, 1.993, 19.806], [7.961, 1.997, 21.201], [7.987, 0.003, 22.563], [1.972, 0.008, 23.933], [1.98, 1.993, 25.362], [7.988, 1.97, 26.798], [7.989, 4.007, 16.974], [1.992, 3.987, 18.39], [1.986, 5.997, 19.778], [7.989, 5.992, 21.214], [7.987, 3.991, 22.563], [1.968, 3.986, 23.939], [1.985, 5.996, 25.355], [7.983, 6.019, 26.804], [3.996, 0.031, 16.993], [6.025, 0.034, 18.384], [5.987, 1.993, 19.799], [4.023, 1.993, 21.137], [4.001, 0.032, 22.539], [6.02, 0.003, 23.939], [6.009, 1.993, 25.359], [3.997, 1.996, 26.745], [3.996, 3.965, 16.991], [5.999, 3.961, 18.405], [6.005, 5.997, 19.773], [3.997, 5.997, 21.162], [4.001, 3.963, 22.539], [6.024, 3.991, 23.945], [6.004, 5.996, 25.353], [4.001, 5.992, 26.75], [7.982, 0.008, 28.189], [1.981, 0.004, 29.546], [2.033, 1.989, 30.983], [7.968, 1.996, 32.331], [7.982, 3.985, 28.195], [2.01, 3.989, 29.574], [2.002, 5.999, 30.962], [7.996, 5.993, 32.37], [4.001, 0.002, 28.158], [6.007, 0.031, 29.581], [5.956, 1.989, 30.997], [4.014, 1.987, 32.38], [4.001, 3.991, 28.159], [5.977, 3.963, 29.609], [5.987, 5.999, 30.979], [3.988, 6.002, 32.396]]}, "run_times": ["r²SCAN+rVV10 relaxation of a strained layer in VASP, 2 runs (32 atoms): 1,410 to 1,433 s each on 16 vCPUs (AMD EPYC, Intel Xeon).", "r²SCAN and HSE06 levels of a strained layer in VASP, 2 runs (32 atoms): 2,364 to 3,669 s each on 16 vCPUs (AMD EPYC).", "r²SCAN levels of a strained layer, without and with spin–orbit coupling, in VASP, 2 runs (32 atoms): 621 to 1,397 s each on 16 vCPUs (AMD EPYC).", "r²SCAN relaxation of the superlattice in VASP (96 atoms): 849 s on 60 vCPUs (AMD EPYC)."]}